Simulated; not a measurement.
{"formula": "Cr3Rh4Ir", "space_group": "I4/mmm", "property": "Bader charges", "method": {"name": "r²SCAN, with Bader's analysis of the density", "program": "our DFT code", "known_error": "In our tests on over 100 crystals, our DFT code's and VASP's mean charges of an element differed by 0.01 e in the median, and by about 0.3 e at most, in perchlorates, where our DFT code's match a calculation with all the electrons."}, "notes": ["Sites are numbered by element in the order of the structure's list, and are given only where an element's atoms differ by 0.05 e or more.", "A Bader charge is not an oxidation state: in a salt it's usually smaller, and in an alloy it also counts how the atoms share the space.", "Our own script averages the atoms' charges, and gives any maximum of the density on a bond between two like atoms of a non-metal or metalloid to those atoms.", "Electrons between the atoms, as in an electride, count as an atom's unless the density has a maximum there.", "The values leave out spin–orbit coupling.", "The remaining notes are on the crystal's structure and ground state.", "r²SCAN puts the magnetic metals Cr, Fe and Co too low in energy beside many of their compounds, so one that has been made can seem unstable, most of all where that element is among its competing phases.", "r²SCAN can give a metal moments that are too large, or that the real one lacks, and can choose the wrong order.", "r²SCAN's large moments on Cr made several metals' volumes over 5% too large in our tests."], "values": {"mean_charges_e": {"Cr": 0.88, "Rh": -0.53, "Ir": -0.53}, "charges_of_unlike_sites_e": {"Cr1": 1.05, "Cr2": 0.79}, "mean_basin_volumes_Å3": {"Cr": 10.1, "Rh": 15.5, "Ir": 16.5}}, "structure": {"cell": {"a": 3.796, "c": 15.105}, "sites": [["Cr", "2a", 0, 0, 0], ["Cr", "4e", 0, 0, 0.2479], ["Rh", "8g", 0, 0.5, 0.125], ["Ir", "2b", 0, 0, 0.5]], "relaxed_in": "r²SCAN", "starting_structure": "a calculated one from the Alexandria database"}, "ground_state": {"method": "r²SCAN", "program": "our DFT code", "energy_above_hull_meV_per_atom": 7, "magnetic_order": "antiferromagnetic"}, "run_times": {"this_property": ["Our DFT code, r²SCAN single point with Bader charges (16 atoms, 392 k-points, spin-polarised): 32 s on 16 vCPUs (AMD EPYC)."]}}